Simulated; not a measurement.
{"formula": "Sr3Mg2In3", "space_group": "Cmcm", "property": "optical response and colour of a metal", "method": {"name": "r²SCAN", "program": "dft", "known_error": "In our tests on 21 metals, its reflectance near 633 nm missed the measured one by 4 percentage points in the median, but by 19 to 28 in copper, TiN and AuAl₂, and in an earlier test by 38 in VN."}, "notes": ["The spectrum is that of independent particles, without local fields or spin–orbit coupling. The free electrons' damping isn't calculated, but taken as 0.1 eV. The transitions between bands are smeared by 0.1 eV, and their lifetimes, which would smooth peaks and dips, are left out.", "A reflectance is a flat surface's at normal incidence, and the colour is that of its mirror reflection in daylight. They and ε are means over polarisations. The film is free-standing and has that mean ε, and the sunlight is AM1.5G. The sphere is far smaller than the wavelength, and a value for a range is a mean over photon energy. The dip is the lowest clear local minimum from 390 to 750 nm, and its place is only rough.", "The lowest plasmon is taken as the first energy at which ε₁ rises through zero with an ε₂ under 2, or under 5 if that zero is sharp. The strongest peak of energy loss can lie far higher. Over 8 eV ε₁ often grazes zero, so the plasmon can be many eV wide, and another zero could have counted. Its energy hasn't been tested against measurement."], "structure": {"cell": {"a": 4.974, "b": 12.494, "c": 16.58}, "sites": [["Sr", "4c", 0, 0.134, 0.25], ["Sr", "8f", 0, 0.4189, 0.1111], ["Mg", "8f", 0, 0.2848, 0.5864], ["In", "4c", 0, 0.8376, 0.25], ["In", "8f", 0, 0.1056, 0.0402]], "relaxed_in": "r²SCAN", "starting_structure": "a calculated one from the Alexandria database"}, "values": {"unscreened_plasma_energy_of_free_electrons_eV": 2.92, "least_unscreened_plasma_energy_over_polarisations_eV": 2.44, "polarisation_of_plasmon_and_onset": "along a", "lowest_plasmon_eV": 10.52, "interband_onset_eV": null, "reflectance_percent": {"450 nm": 46, "550 nm": 60, "633 nm": 63, "650 nm": 62}, "permittivity_at_633_nm": {"ε1": -8.9, "ε2": 18}, "dip_in_reflectance": {"wavelength_nm": 450, "reflectance_percent": 46}, "interband_ε2": {"0.5 eV": 55, "0.75 eV": 28, "1 eV": 23, "1.25 eV": 28, "1.5 eV": 22, "2 eV": 17, "3 eV": 9.7, "5 eV": 3.3}, "plasmonic_quality_−ε1/ε2_at_633_nm": 0.5, "colour_CIELAB": {"L*": 82, "a*": 1, "b*": 12, "C*": 12}, "sunlight_absorbed_by_an_opaque_piece_percent": 41, "daylight_through_a_10_nm_film_percent": 35, "width_of_hyperbolic_range_eV": 0.0, "absorption_of_a_small_sphere_in_water_um2_per_um3": {"400 to 700 nm": 24, "700 to 1350 nm": 6.1}, "mean_interband_ε2_from_800_to_2500_nm": 28}, "ground_state": {"method": "r²SCAN", "program": "dft", "energy_above_hull_meV_per_atom": 31, "magnetic_order": "none"}, "notes_on_the_results": {"notes": ["The free electrons' plasma energy is 2.92 eV (3.5 along a, 2.7 along b and 2.4 along c). The plasmon is given for light polarised along a, where the crystal conducts best. That polarisation's ε₁ first rises through zero at 1.09 eV, but with an ε₂ of 19 that is too damped to count as a plasmon. The lowest zero that is sharp, or has little loss, is the plasmon at 10.52 eV.", "For light polarised along a, the ε₂ of the transitions between bands is already over 1 at 0.3 eV, the lowest energy that is looked at, so no onset is given. A clear window, in which it stays under 1 just above the plasmon, is looked for only where the plasmon lies under 5 eV.", "At 633 nm, depending on the polarisation, it reflects 59% along a, 66% along b and 64% along c, a contrast of 6 points by the unrounded values.", "The absorption of a small sphere of it in water has no strong, clear peak between 0.5 and 5 eV, but rises to 138 μm² per μm³ by 5 eV. The sphere's plasmon needs ε₁ near −3.5 and a small ε₂.", "From 0.87 eV to 1.08 eV, ε₁ is negative for one polarisation and positive for another, and that is the widest of several such stretches. But to count as hyperbolic it has to be larger in size than ε₂ in both, and no such range is 0.05 eV wide. Within that stretch it comes nearest at 1.02 eV, where ε is −2.6 + 17i along a, 2.3 + 29i along b and 3.6 + 25i along c."]}, "run_times": {"this_property": ["r²SCAN single point with independent-particle optics (16 atoms, 180 k-points, 260 bands, k·p interpolation between the k-points): 1.9 min on 16 vCPUs (AMD EPYC)."]}}